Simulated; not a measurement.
{"formula": "AgAlTeS", "space_group": "Cc", "property": "relaxed structure and formation energy", "method": {"name": "r²SCAN+rVV10", "program": "dft", "known_error": "On compounds with a large volume per atom in our tests, it missed measured formation enthalpies by 0.06 eV per atom and volumes by 1.7% on average. Its competing phases and elements may have used any of our builds. Put on one zero, their energies agreed within 0.13 meV per atom in nine of ten, but about one magnetic run in fifty ended in another state."}, "notes": ["A learned potential took the relaxation's first steps, and DFT finished it. No distortion of lower symmetry was looked for, except any that an order of spins or orbitals brings, so the crystal may be unstable against one.", "The values with spin–orbit coupling rest on a further run, with no atom moved. All the others leave it out.", "The hull is built from a list of measured and predicted phases of these elements, in the same method. Most of those were relaxed by a learned potential and then loosely by DFT, which in a few left the potential's cell as it was.", "In our tests the cohesive energies of 22 transition metals missed by 0.4 eV per atom on average, and a compound carries its elements' errors in proportion.", "The formation energy is relative to fcc Ag, fcc Al, trigonal Te and orthorhombic S₈.", "Our list of phases has no other structure of this formula, so none was compared.", "r²SCAN+rVV10 puts Cu's and Ag's filled d levels too high, so such a compound's gap is typically 0.6 to 1.1 eV too narrow, and can close."], "values": {"formation_energy_eV_per_atom": -0.617, "energy_above_hull_meV_per_atom": 61, "cohesive_energy_eV_per_atom": 3.74, "band_gap_eV": 1.94, "gap_is_direct": true, "least_direct_gap_eV": 1.94, "density_g_per_cm3": 4.85, "volume_Å3_per_atom": 25.22, "magnetic_order": "none", "formation_energy_with_spin_orbit_eV_per_atom": -0.612, "band_gap_with_spin_orbit_eV": 1.9, "least_direct_gap_with_spin_orbit_eV": 1.9, "dimensions_of_bonding": 3, "is_polar": true, "nearest_neighbours_Å": {"Al–S": 2.27, "Ag–S": 2.55, "Al–Te": 2.6}, "neighbours": {"Ag": "2 S at 2.55 and 2.56 Å and 2 Te at 2.79 and 2.81 Å [AgS₂Te₂ tetrahedron, angles 95 to 119°]", "Al": "2 S at 2.27 and 2.28 Å (115° apart) and 2 Te at 2.60 and 2.61 Å [AlS₂Te₂ tetrahedron, angles 104 to 115°]", "Te": "2 Al at 2.60 and 2.61 Å and 2 Ag at 2.79 and 2.81 Å", "S": "2 Al at 2.27 and 2.28 Å (118° apart) and 2 Ag at 2.55 and 2.56 Å"}, "shortest_distances_of_other_pairs_Å": {"Ag–Al": 3.83, "Al–Al": 3.89, "Ag–Ag": 3.96}, "lowest_mixture_of_other_formulas": [{"formula": "Al2S3", "space_group": "I4_1/amd", "share_of_atoms": 0.417, "formation_energy_eV_per_atom": -1.26, "structure_is_from": "the Materials Project"}, {"formula": "AgAlTe2", "space_group": "I-42d", "share_of_atoms": 0.333, "formation_energy_eV_per_atom": -0.398, "structure_is_from": "the Materials Project"}, {"formula": "Ag2Te", "space_group": "P2_1/c", "share_of_atoms": 0.25, "formation_energy_eV_per_atom": -0.081, "structure_is_from": "the Materials Project"}], "energy_above_that_mixture_meV_per_atom": 61}, "structure": {"cell": {"a": 8.503, "b": 8.535, "c": 6.848, "beta": 125.71}, "sites": [["Ag", "4a", 0, 0.1505, 0], ["Al", "4a", 0.0387, 0.3913, 0.498], ["Te", "4a", 0.1625, 0.1333, 0.746], ["S", "4a", 0.1348, 0.3997, 0.2505]], "relaxed_in": "r²SCAN+rVV10", "before_relaxation": {"source": "a calculated one from the Open Quantum Materials Database", "space_group": "Cc", "cell": {"a": 8.632, "b": 8.643, "c": 6.933, "beta": 125.99}, "sites": [["Ag", "4a", 0, 0.1431, 0], ["Al", "4a", 0.0393, 0.3928, 0.4969], ["Te", "4a", 0.1635, 0.1362, 0.7488], ["S", "4a", 0.1323, 0.397, 0.2472]]}}, "notes_on_the_results": {"notes": ["Through its 2 Te and 2 S, Ag shares corners with 4 Ag (Ag–S/Te–Ag 100 to 102°) and 8 Al. Through its 2 Te and 2 S, Al shares corners with 8 Ag and 4 Al (Al–S/Te–Al 112 to 118°).", "No moments survive from a start with parallel spins.", "The band gap is direct, at Γ."]}, "run_times": {"relaxation_and_ground_state": ["The learned potential PET-MAD, first guess at the structure, which DFT may not use (8 atoms): 14 s on 4 vCPUs (AMD EPYC).", "r²SCAN+rVV10 single point, 3 runs (8 atoms): from 4 s (32 k-points) to 17 s (200 k-points) on 4 vCPUs (AMD EPYC), summing to 33 s.", "r²SCAN+rVV10 relaxation (8 atoms, 48 k-points, 5 steps): 11 s on 4 vCPUs (AMD EPYC).", "r²SCAN+rVV10 single point with band energies (8 atoms, 48 k-points, bands at 116 k-points): 8 s on 16 vCPUs (AMD EPYC).", "r²SCAN+rVV10 single point with band energies (8 atoms, 48 k-points, bands at 5 k-points): 6 s on 4 vCPUs (AMD EPYC).", "r²SCAN+rVV10+SOC single point with band energies (8 atoms, 32 k-points, bands at 10 k-points): 8 s on 16 vCPUs (AMD EPYC).", "Together these used 8.5 vCPU-minutes."]}}